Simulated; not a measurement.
{"formula": "GeSi", "crystal": "ordered SiGe", "space_group": "F-43m", "property": "how much a point defect lowers the lattice thermal conductivity", "of": {"defect": "Na between the atoms", "charge": 1, "unpaired_electrons": 0, "masses_amu": {"Na": 23.0}, "1e20_per_cm3_as_percent_of_the_atoms": 0.21}, "series": ["Defects between the atoms in ordered SiGe, at a charge of +1, as scatterers of heat", "Na between the atoms in ordered SiGe, at each charge, as a scatterer of heat", "Na between the atoms in different crystals, at a charge of +1, as a scatterer of heat"], "method": {"programs": "VASP 6.6.1 for the forces, phono3py 4.13 for three-phonon scattering and the Boltzmann equation, FourPhonon 1.3 for four-phonon scattering, and our own scripts for the sum over the three lowest branches, isotope scattering (by Tamura's formula), relaxations, force constants and T-matrix", "steps": ["The defect's spin and starting structure were taken from a separate search of ours in VASP, among several structures. By that search's energies in r²SCAN, set against HSE06's band edges, this is its stable charge for Fermi levels from 0 to 1.07 eV above the valence-band top, in a gap of 1.09 eV.", "It was relaxed in r²SCAN in supercells of 64 and 216 sites, and from r²SCAN's structure in HSE06 and in PBEsol in 64, each at that method's own lattice constants, in a uniform background charge. Since one k-point can distort a defect in the small supercell, r²SCAN relaxed it there with 4 symmetric ones, and the force that one alone then leaves was taken out of the other two methods' relaxations. Its distances and stretching constants are given for the large supercell in r²SCAN, and for the small one in the other two.", "In each of those, force constants were calculated for the guest and its first neighbours, and for any far-moved or spin-bearing atoms and their neighbours, by moves of ±0.02 Å, with symmetry used for equivalent atoms. HSE06 and PBEsol take the change from the small supercell to the large one from r²SCAN. Further out, to about 11 Å, the change in the force constants comes from the defect's strain and the pure crystal's third-order constants.", "Each phonon's rate of scattering is the T-matrix's, which holds to all orders for one defect in an endless crystal (after Mingo and others, 2010). It's averaged over the defect's orientations, multiplied by the concentration, and added to the phonon's other rates. A rate that is given for a frequency is a weighted mean over the phonons within about 12% of it, each scaled to it as the fourth power (or within about 20% and as the square, for the pure crystal's). So near a sharp resonance it can be far from the rate at that very frequency. Mass and bonds interfere, so their separate parts don't add up to the whole. A resonance here is a frequency at which one scattering channel's phase shift rises through an odd multiple of π/2, where that channel scatters as strongly as it can. It may be sharp or very broad, and is counted only if the shift goes on by at least 0.1π before it falls back. The shifts are found with the crystal's spectrum smoothed over about 0.2% of its highest frequency, so a resonance that needs a sharper feature of that spectrum, such as a flat band's edge, isn't counted. In 200 tests on coarser grids of frequencies and wavevectors, 96% gave the same result within 3%. In the others the lowest resonance moved by up to 60%, or was found on only one grid.", "The pure crystal was relaxed in each method, at 0 K and with no thermal expansion. HSE06's was relaxed in r²SCAN with the hybrid's change in the forces and stress added, as found in a supercell of 64 atoms.", "Its harmonic force constants come from moving each atom by ±0.02 Å, in r²SCAN in a supercell of 216 atoms. HSE06's and PBEsol's are those, plus the method's own difference from r²SCAN in 64 atoms. Each supercell has one k-point, away from Γ, and a cutoff of 420 eV. The host's Ge has its d shell in the PAW core. The dipoles' long-range part has VASP's Born charges in PBEsol, and the electronic permittivity in r²SCAN from our DFT code.", "Its third- and fourth-order constants were fitted to the forces in small, randomly shaken supercells, in r²SCAN and in PBEsol. HSE06 has no fit of its own. It takes r²SCAN's, with the third order multiplied by 1.01, the ratio of the two methods' cubic forces in one shaken supercell.", "The conductivity is the lattice's alone, with three-phonon, four-phonon and natural isotope scattering, and is a mean over directions unless one is named. Relaxation times were summed over a mesh of 29,791 wavevectors, except in the three lowest branches, which our own script summed over 6,000 distinct ones that crowd towards Γ. There the three- and four-phonon rates are interpolated, with the three-phonon ones near Γ calculated on meshes two and four times as fine. For longer waves than were calculated, both are taken to fall as the square of the frequency. What the full solution of the Boltzmann equation adds to the relaxation times' result was taken from a mesh of 9,261 wavevectors, and the tunnelling between branches was added."], "known_error": "This method missed our pass mark against measurements at 300 K. For 11 impurities that give few free carriers, r²SCAN's added thermal resistivity is typically off by a factor of 1.6, either way, where the mark was 1.5. The worst three are off by 2.5 to 3, and the conductivity itself typically by 22%. Of 21 pairs of their samples that differ clearly, 15 are in the right order. A twelfth impurity gave no result. No interstitial is in that check. It's much worse for dopants that give free carriers. For five in Si, 3C-SiC and GaN, the measured added resistivity is typically four times r²SCAN's, and can be far more, probably because the carriers' own scattering is left out. So these values aren't those of a crystal with that many free carriers. The change in the force constants is cut off beyond the nearest atoms, in every method alike. Against r²SCAN's own forces for a frozen sound wave, on ten dopants, that put the bonds' part of the scattering off by about 10% in the middle of the acoustic band, and by a typical factor of 1.5 (2.7 at worst) at the lowest frequencies tested, either way. Against published calculations of 12 defects, r²SCAN's added resistivity is within 40% for nine. For three shallow dopants it's about two to four times smaller than theirs, which we haven't explained."}, "results": {"r²SCAN": {"mean_conductivity_at_300_K_without_free_carriers_W_per_m_K": {"pure": 128, "1e17 per cm³": 128, "1e18 per cm³": 127, "1e19 per cm³": 120, "1e20 per cm³": 86.5, "1e21 per cm³": 41.2}, "defects_per_cm3_that_lower_it_by": {"a tenth": 1.7e+19, "half": 2.9e+20}, "with_1e20_defects_per_cm3": {"fall_at_300_K_percent": 32, "added_thermal_resistivity_at_300_K_m_K_per_kW": 3.7, "conductivity_at_300_K_with_part_of_the_scattering_W_per_m_K": {"the change of the bonds alone, as if the guest had no mass": 88.4}, "other_conductivities_W_per_m_K": {"at 200 K": {"pure": 194, "with_defects": 127}, "at 400 K": {"pure": 95.0, "with_defects": 67.0}, "at 600 K": {"pure": 61.1, "with_defects": 46.5}, "with boundaries that limit free paths to 20 nm, at 300 K": {"pure": 10.5, "with_defects": 8.2}, "with boundaries that limit free paths to 100 nm, at 300 K": {"pure": 29.5, "with_defects": 19.1}, "with boundaries that limit free paths to 1000 nm, at 300 K": {"pure": 73.1, "with_defects": 44.7}}, "below_which_half_of_the_heat_is_carried_by_relaxation_times_at_300_K": {"frequency_THz": {"pure": 2.1}, "free_path_nm": {"pure": 780}}, "mean_scattering_rates_of_phonons_at_300_K_per_ns": {"0.5 THz": {"by_the_defects": 0.0037, "by_their_bonds_alone": 0.0027, "in_the_pure_crystal": 0.74}, "1 THz": {"by_the_defects": 0.065, "by_their_bonds_alone": 0.048, "in_the_pure_crystal": 1.9}, "1.5 THz": {"by_the_defects": 0.39, "by_their_bonds_alone": 0.29, "in_the_pure_crystal": 2.6}, "2 THz": {"by_the_defects": 1.7, "by_their_bonds_alone": 1.3, "in_the_pure_crystal": 4.0}, "3 THz": {"by_the_defects": 32, "by_their_bonds_alone": 32, "in_the_pure_crystal": 22}, "4 THz": {"by_the_defects": 67, "by_their_bonds_alone": 75, "in_the_pure_crystal": 33}}}, "lowest_resonance": "none up to 4.8 THz, below which over 90% of the pure crystal's heat is carried", "the_guest's_neighbours": [{"to": "4 Ge", "distance_Å": 2.55, "stretching_constant_eV_per_Å2": 4.2}, {"to": "6 Si", "distance_Å": 2.83, "stretching_constant_eV_per_Å2": 1.8}], "principal_stiffnesses_against_moving_that_atom_alone_eV_per_Å2": {"Na": [7.6, 7.6, 7.6]}}, "HSE06": {"mean_conductivity_at_300_K_without_free_carriers_W_per_m_K": {"pure": 133, "1e17 per cm³": 133, "1e18 per cm³": 132, "1e19 per cm³": 124, "1e20 per cm³": 89.7, "1e21 per cm³": 43.6}, "defects_per_cm3_that_lower_it_by": {"a tenth": 1.6e+19, "half": 2.9e+20}, "with_1e20_defects_per_cm3": {"fall_at_300_K_percent": 33, "added_thermal_resistivity_at_300_K_m_K_per_kW": 3.7, "conductivity_at_300_K_with_part_of_the_scattering_W_per_m_K": {"the change of the bonds alone, as if the guest had no mass": 91.7}, "other_conductivities_W_per_m_K": {"at 200 K": {"pure": 203, "with_defects": 133}, "at 400 K": {"pure": 99.5, "with_defects": 69.4}, "at 600 K": {"pure": 64.4, "with_defects": 48.4}, "with boundaries that limit free paths to 20 nm, at 300 K": {"pure": 10.7, "with_defects": 8.34}, "with boundaries that limit free paths to 100 nm, at 300 K": {"pure": 30.5, "with_defects": 19.3}, "with boundaries that limit free paths to 1000 nm, at 300 K": {"pure": 75.5, "with_defects": 45.4}}, "below_which_half_of_the_heat_is_carried_by_relaxation_times_at_300_K": {"frequency_THz": {"pure": 2.2}, "free_path_nm": {"pure": 810}}, "mean_scattering_rates_of_phonons_at_300_K_per_ns": {"0.5 THz": {"by_the_defects": 0.0035, "by_their_bonds_alone": 0.0026, "in_the_pure_crystal": 0.68}, "1 THz": {"by_the_defects": 0.062, "by_their_bonds_alone": 0.045, "in_the_pure_crystal": 1.9}, "1.5 THz": {"by_the_defects": 0.37, "by_their_bonds_alone": 0.27, "in_the_pure_crystal": 2.6}, "2 THz": {"by_the_defects": 1.6, "by_their_bonds_alone": 1.2, "in_the_pure_crystal": 3.8}, "3 THz": {"by_the_defects": 33, "by_their_bonds_alone": 33, "in_the_pure_crystal": 22}, "4 THz": {"by_the_defects": 71, "by_their_bonds_alone": 78, "in_the_pure_crystal": 30}}}, "lowest_resonance": "none up to 4.9 THz, below which over 90% of the pure crystal's heat is carried", "the_guest's_neighbours": [{"to": "4 Ge", "distance_Å": 2.54, "stretching_constant_eV_per_Å2": 4.3}, {"to": "6 Si", "distance_Å": 2.82, "stretching_constant_eV_per_Å2": 1.9}], "principal_stiffnesses_against_moving_that_atom_alone_eV_per_Å2": {"Na": [7.7, 7.7, 7.7]}}, "PBEsol": {"mean_conductivity_at_300_K_without_free_carriers_W_per_m_K": {"pure": 107, "1e17 per cm³": 107, "1e18 per cm³": 107, "1e19 per cm³": 101, "1e20 per cm³": 73.5, "1e21 per cm³": 36.3}, "defects_per_cm3_that_lower_it_by": {"a tenth": 1.7e+19, "half": 3.2e+20}, "with_1e20_defects_per_cm3": {"fall_at_300_K_percent": 32, "added_thermal_resistivity_at_300_K_m_K_per_kW": 4.3, "conductivity_at_300_K_with_part_of_the_scattering_W_per_m_K": {"the change of the bonds alone, as if the guest had no mass": 75.4}, "other_conductivities_W_per_m_K": {"at 200 K": {"pure": 168, "with_defects": 110}, "at 400 K": {"pure": 77.5, "with_defects": 55.8}, "at 600 K": {"pure": 48.1, "with_defects": 37.7}, "with boundaries that limit free paths to 20 nm, at 300 K": {"pure": 9.7, "with_defects": 7.41}, "with boundaries that limit free paths to 100 nm, at 300 K": {"pure": 26.1, "with_defects": 16.4}, "with boundaries that limit free paths to 1000 nm, at 300 K": {"pure": 61.0, "with_defects": 37.3}}, "below_which_half_of_the_heat_is_carried_by_relaxation_times_at_300_K": {"frequency_THz": {"pure": 1.9}, "free_path_nm": {"pure": 840}}, "mean_scattering_rates_of_phonons_at_300_K_per_ns": {"0.5 THz": {"by_the_defects": 0.0051, "by_their_bonds_alone": 0.0039, "in_the_pure_crystal": 0.9}, "1 THz": {"by_the_defects": 0.094, "by_their_bonds_alone": 0.071, "in_the_pure_crystal": 2.1}, "1.5 THz": {"by_the_defects": 0.6, "by_their_bonds_alone": 0.46, "in_the_pure_crystal": 2.7}, "2 THz": {"by_the_defects": 4.0, "by_their_bonds_alone": 3.5, "in_the_pure_crystal": 7.5}, "3 THz": {"by_the_defects": 59, "by_their_bonds_alone": 59, "in_the_pure_crystal": 34}, "4 THz": {"by_the_defects": 75, "by_their_bonds_alone": 84, "in_the_pure_crystal": 35}}}, "lowest_resonance": "none up to 4.4 THz, below which over 90% of the pure crystal's heat is carried", "the_guest's_neighbours": [{"to": "4 Ge", "distance_Å": 2.56, "stretching_constant_eV_per_Å2": 4.1}, {"to": "6 Si", "distance_Å": 2.83, "stretching_constant_eV_per_Å2": 1.8}], "principal_stiffnesses_against_moving_that_atom_alone_eV_per_Å2": {"Na": [7.2, 7.2, 7.2]}}}, "agreement": "At 300 K, 1e20 of these defects per cm³ lower the mean conductivity by 32% in r²SCAN, 33% in HSE06 and 32% in PBEsol. So the methods agree closely on the added resistivity, whose largest value is 1.17 times the smallest. None of them has a resonance in the range that was searched.", "structure": {"host": {"cell_in_Å": {"r²SCAN": {"a": 5.553}, "HSE06": {"a": 5.546}, "PBEsol": {"a": 5.56}}, "sites_in_r²SCAN": [["Ge", "4a", 0.0, 0.0, 0.0], ["Si", "4c", 0.25, 0.25, 0.25]], "starting_structure": "a calculated one from the Materials Project"}, "the_guest's_place_in_r²SCAN_as_fractions_of_the_cell": [0.25, 0.251, 0.751], "nearby_atoms_in_r²SCAN_in_Å_from_the_guest_with_x_along_a_and_y_in_the_plane_of_a_and_b": [["Na", 0.0, 0.0, 0.0], ["Ge", -1.47, -1.48, 1.47], ["Ge", 1.48, 1.47, 1.47], ["Ge", -1.47, 1.47, -1.48], ["Ge", 1.47, -1.47, -1.48], ["Si", 0.0, 0.0, 2.83], ["Si", -2.83, 0.0, 0.0], ["Si", 0.0, 2.83, -0.01], ["Si", 0.0, -2.84, 0.0], ["Si", 2.84, 0.0, -0.01], ["Si", 0.0, 0.0, -2.84]]}, "notes": {"on all the methods": ["These values are for this defect alone, spread at random, with no clusters or precipitates. The higher concentrations may be far more than the crystal can dissolve.", "A charged defect comes with free carriers or with other defects that balance its charge, and their own scattering is left out, as is any heat that carriers conduct. For a shallow dopant, the free carriers can scatter more than the dopant does.", "Spin–orbit coupling is left out.", "In r²SCAN, the added resistivity at 1e20 per cm³ changes by 0.91% without the finest mesh of wavevectors, by relaxation times.", "The real material's atoms are disordered, which scatters phonons strongly. This ordered model conducts much better, so a defect lowers its conductivity by a larger share.", "The pure crystal's own force constants and scattering rates were calculated once beforehand, in 105 core-hours, which the runs below leave out.", "VASP prints its BRMIX warning once in a charged cell's first, rough run, since that starts from neutral atoms' density. That one is harmless."]}, "run_times": ["r²SCAN relaxation in VASP, 3 runs (65 to 217 atoms): 551 to 2,416 s each on 32 vCPUs (AMD EPYC, Intel Xeon).", "r²SCAN relaxation in VASP (65 atoms): 148 s on 16 vCPUs (AMD EPYC).", "r²SCAN force constants in VASP (65 atoms): 700 s on 16 vCPUs (AMD EPYC).", "the change in the force constants, and the supercell's stability, 4 runs: 1 to 2 s each on 4 vCPUs (AMD EPYC).", "r²SCAN force constants in VASP, 3 runs (217 atoms): 805 to 1,805 s each on 32 vCPUs (AMD EPYC, Intel Xeon).", "the T-matrix, and the Boltzmann equation in phono3py, 3 runs: 267 to 304 s each on 16 vCPUs (Intel Xeon).", "the scattering's phase shifts, for any resonances, 3 runs: 73 to 91 s each on 16 vCPUs (Intel Xeon).", "HSE06 relaxation in VASP (65 atoms): 366 s on 16 vCPUs (Intel Xeon).", "HSE06 force constants in VASP (65 atoms): 1,281 s on 16 vCPUs (AMD EPYC).", "PBEsol relaxation in VASP (65 atoms): 44 s on 16 vCPUs (Intel Xeon).", "PBEsol force constants in VASP (65 atoms): 257 s on 16 vCPUs (Intel Xeon)."]}